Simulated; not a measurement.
{"formula": "HfZrMoNi", "space_group": "F-43m", "property": "Bader charges", "method": {"name": "r²SCAN, with Bader's analysis of the density", "program": "our DFT code", "known_error": "In our tests on over 100 crystals, our DFT code's and VASP's mean charges of an element differed by 0.01 e in the median, and by about 0.3 e at most, in perchlorates, where our DFT code's match a calculation with all the electrons."}, "notes": ["A Bader charge is not an oxidation state: in a salt it's usually smaller, and in an alloy it also counts how the atoms share the space.", "Our own script averages the atoms' charges, and gives any maximum of the density on a bond between two like atoms of a non-metal or metalloid to those atoms.", "Electrons between the atoms, as in an electride, count as an atom's unless the density has a maximum there.", "The values leave out spin–orbit coupling."], "structure": {"cell": {"a": 6.494}, "sites": [["Hf", "4a", 0, 0, 0], ["Zr", "4b", 0.5, 0.5, 0.5], ["Mo", "4c", 0.25, 0.25, 0.25], ["Ni", "4d", 0.75, 0.75, 0.75]], "relaxed_in": "r²SCAN", "starting_structure": "a calculated one from the Alexandria database"}, "values": {"mean_charges_e": {"Hf": 1.19, "Zr": 1.27, "Mo": -1.29, "Ni": -1.16}, "mean_basin_volumes_Å3": {"Hf": 14.8, "Zr": 14.2, "Mo": 22.1, "Ni": 17.3}}, "ground_state": {"method": "r²SCAN", "program": "our DFT code", "energy_above_hull_meV_per_atom": 107, "magnetic_order": "none"}, "run_times": {"this_property": ["Our DFT code, r²SCAN single point with Bader charges (4 atoms, 15×15×15 k-mesh): 19 s on 4 vCPUs (Intel Xeon)."]}}